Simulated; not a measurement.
{"formula": "SrEuTe2", "space_group": "R-3m", "property": "band gap", "method": {"name": "HSE06, without phonons or spin–orbit coupling", "program": "our DFT code", "known_error": "In our tests on three rock-salt chalcogenides of divalent europium, HSE06's gap was 1 to 1.5 eV narrower than the measured one, and we have no test on its other compounds."}, "notes": ["The least direct gap is taken within one spin.", "With divalent europium this gap depends on the code: VASP's is usually about 0.3 eV narrower than our DFT code's.", "Spin–orbit coupling, which is left out, may narrow this gap.", "In our tests on 257 tellurides, it took 0.2 eV off the gap in the median, and up to 0.6.", "HSE06 with spin–orbit coupling isn't set up here for magnets.", "Coordinates of k are in the reciprocal axes of the conventional cell.", "The remaining notes are on the crystal's structure and ground state.", "r²SCAN can make the volume of a compound of divalent Eu 5% too small."], "caution": "The crystal's structure or ground state is in some doubt; see the notes after the results.", "structure": {"cell": {"a": 4.662, "c": 22.867}, "sites": [["Sr", "3a", 0, 0, 0], ["Eu", "3b", 0, 0, 0.5], ["Te", "6c", 0, 0, 0.2483]], "relaxed_in": "r²SCAN+rVV10", "starting_structure": "a calculated one from the Materials Project"}, "values": {"band_gap_eV": 1.41, "gap_type": "indirect", "valence_top_at": "Γ", "conduction_bottom_at": "zone-boundary point k = (0, 0.5, 1)", "least_direct_gap_eV": 1.75, "least_direct_gap_at": "zone-boundary point k = (0, 0.5, 1)", "band_gap_with_spin_orbit_eV": null}, "ground_state": {"method": "r²SCAN+rVV10", "program": "our DFT code", "energy_above_hull_meV_per_atom": 6, "band_gap_eV": 0.0, "band_gap_with_spin_orbit_eV": 0.0, "magnetic_order": "ferromagnetic", "kind_of_order_is_decided_in_this_method": false}, "notes_on_the_results": {"notes": ["Both edges belong to the majority spin.", "The structure was relaxed as a metal's, since r²SCAN+rVV10 leaves it no gap.", "The remaining notes are on the crystal's structure and ground state.", "The magnetic order is undecided, since the lowest states are too close to rank with confidence.", "r²SCAN puts europium's filled 4f states too high, which often closes a gap, and then makes its magnetic order unreliable. In that functional the crystal's electrons nearly fill whole bands, so the real one may well be a semiconductor.", "Spin–orbit coupling takes the ground state's density of states at the Fermi level from 0.10 to 1.10 per eV per atom. So large a change may come from a sharp peak, and is then unreliable.", "r²SCAN+rVV10 can choose the wrong magnetic order in a metal."]}, "run_times": {"this_property": ["Our DFT code, HSE06 single point with band energies (4 atoms, 108 k-points, bands at 2 k-points, spin-polarised): 48 s on 16 vCPUs (Intel Xeon)."]}}